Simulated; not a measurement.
{"material": "β-Al₀.₂₅Ga₁.₇₅O₃/β-Ga₂O₃ on β-AlIn₀.₂₅Ga₀.₇₅O₃(010)", "family": "junctions of β-Ga₂O₃'s alloys", "design": {"substrate": "beta-AlIn0.25Ga0.75O3", "face": "010", "first": "beta-Al0.25Ga1.75O3", "second": "beta-Ga2O3"}, "junction": "β-Al₀.₂₅Ga₁.₇₅O₃/β-Ga₂O₃ on β-AlIn₀.₂₅Ga₀.₇₅O₃(010)", "structure": "β-gallia", "substrate": "β-AlIn₀.₂₅Ga₀.₇₅O₃", "face": "(010)", "method": {"program": "dft", "version": "0.2.0 for most permittivities and relaxations of superlattices", "settings": "PAW at 520 eV. Each layer is relaxed in r²SCAN as a strained bulk crystal. Its band edges are those of a dielectric-dependent hybrid, which is PBE0 with its share of exact exchange set once to the inverse of the layer's electronic permittivity in r²SCAN. r²SCAN adds the shifts from a finer k-mesh and from spin–orbit coupling. The potentials at the atoms of an r²SCAN superlattice line up the two layers, whose middles are held while the interfaces relax, and the barriers are the mean of its two interfaces'."}, "check_against_measurements": {"summary": "The barrier for electrons was compared with 10 measured junctions of β-(Al,Ga)₂O₃ on β-Ga₂O₃ (Bhuiyan et al., 2020, 2021 and 2023; Wakabayashi et al., 2018), each a valence offset from photoemission plus measured gaps, with up to 52% Al, which was rounded to eighths. Its mean error was 0.07 eV in a value and 0.12 eV in a change between two junctions, but nine of the ten come from one laboratory and are uncertain by 0.15 to 0.2 eV, and four are on (100), which isn't offered here since its calculated value depends by up to 0.2 eV on where the alloy's cell is cut. The barrier for holes, on which the type of alignment rests, failed its check, and the face's effect, alloys with In or more Al, other substrates and the gaps are unchecked.", "properties": {"barrier for electrons": {"bar": "met", "least_change_taken_as_resolved": "0.2 eV"}}, "failed": {"barrier for holes": "an error in a change of 0.133 eV, against a bar of 0.06 and 0.125 for predicting no change"}}, "warnings": "An alloy is one small ordered cell, the interfaces are undoped, and the atoms don't vibrate. Whether a layer could be grown, or would relax its strain, separate or take another structure, is untested.", "definitions": "The barrier for electrons is the second layer's conduction edge less the first's, and that for holes is the first's valence edge less the second's. Of the four methods, the last is the result, and the only one that the check against measurements speaks of. The substrate only sets the lattice in the plane. Strain is positive under tension, against a lattice that in an alloy is interpolated linearly between calculated ones.", "barriers_from_the_first_layer_into_the_second_eV": {"r²SCAN": {"electrons": -0.219, "holes": 0.084}, "HSE06": {"electrons": -0.207, "holes": 0.08}, "dielectric-dependent hybrid": {"electrons": -0.235, "holes": 0.031}, "that hybrid with spin–orbit coupling": {"electrons": -0.235, "holes": 0.031}}, "calculated_alignment": "between straddling and staggered, as one barrier is under 0.1 eV", "layers": [{"material": "β-Al₀.₂₅Ga₁.₇₅O₃", "is_an_ordered_model_of_an_alloy": true, "strains_along_the_cell_vectors_in_the_plane_percent": [-0.31, 0.12], "principal_strains_in_the_plane_percent": [-0.43, 0.41], "strain_along_the_growth_percent": -0.22, "mean_bonds_A": {"Al–O": 1.942, "Ga–O": 1.993, "Ga–O in tetrahedra": 1.842}, "electronic_permittivity_r2scan": 3.66, "share_of_exact_exchange": 0.273, "orbitals_of_the_edges_r2scan": {"valence": {"O 2p": 0.985, "Ga 4p": 0.006, "Ga 3d": 0.006}, "conduction": {"O 2s": 0.315, "O 2p": 0.027, "Al 3s": 0.039, "Ga 4s": 0.607, "Ga 4p": 0.012}}, "gap_eV": {"r²SCAN": 3.217, "HSE06": 4.358, "dielectric-dependent hybrid": 5.317, "that hybrid with spin–orbit coupling": 5.318}, "structure_before_relaxing_A": {"symbols": ["O", "O", "O", "O", "O", "O", "O", "O", "O", "O", "O", "O", "Al", "Ga", "Ga", "Ga", "Ga", "Ga", "Ga", "Ga"], "cell": [[5.767, 0.0, 0.0], [-2.839253, 11.878384, 0.0], [0.0, 0.0, 3.023187]], "positions": [[0.165893, 1.959933, 0.0], [2.75563, 2.05496, 0.0], [0.07385, 5.891679, 0.0], [2.853898, 5.986706, 0.0], [0.172117, 9.823424, 0.0], [2.761854, 9.918451, 0.0], [4.273524, 0.047514, 1.511593], [1.591743, 3.884232, 1.511593], [4.18148, 3.979259, 1.511593], [-1.253733, 7.899126, 1.511593], [1.336004, 7.994153, 1.511593], [-1.345777, 11.830871, 1.511593], [2.990816, 4.038651, 0.0], [-0.063069, 7.839734, 0.0], [1.356558, 1.900541, 1.511593], [1.57119, 9.977843, 1.511593], [4.329232, 1.069055, 0.0], [-1.401485, 10.80933, 0.0], [0.018141, 4.870138, 1.511593], [2.909606, 7.008247, 1.511593]]}, "structure_after_relaxing_A": {"symbols": ["O", "O", "O", "O", "O", "O", "O", "O", "O", "O", "O", "O", "Al", "Ga", "Ga", "Ga", "Ga", "Ga", "Ga", "Ga"], "cell": [[5.767, 0.0, 0.0], [-2.839253, 11.878384, 0.0], [0.0, 0.0, 3.016299]], "positions": [[0.166784, 1.995303, 0.0], [2.782406, 2.124598, 0.0], [0.058936, 5.875988, 0.0], [2.857175, 5.906859, 0.0], [0.169603, 9.812978, 0.0], [2.774917, 9.932423, 0.0], [4.28436, 0.052919, 1.50815], [1.625298, 3.904271, 1.50815], [4.128363, 4.003677, 1.50815], [-1.277253, 7.870191, 1.50815], [1.341458, 7.978352, 1.50815], [-1.340063, 11.867047, 1.50815], [2.977145, 4.049066, 0.0], [-0.063787, 7.804585, 0.0], [1.382886, 1.919927, 1.50815], [1.567356, 9.984094, 1.50815], [4.337154, 1.096054, 0.0], [-1.394794, 10.820959, 0.0], [-0.001752, 4.830823, 1.50815], [2.90128, 6.953729, 1.50815]]}}, {"material": "β-Ga₂O₃", "is_an_ordered_model_of_an_alloy": false, "strains_along_the_cell_vectors_in_the_plane_percent": [-0.72, -0.33], "principal_strains_in_the_plane_percent": [-0.84, -0.07], "strain_along_the_growth_percent": 0.23, "mean_bonds_A": {"Ga–O": 1.994, "Ga–O in tetrahedra": 1.841}, "electronic_permittivity_r2scan": 3.76, "share_of_exact_exchange": 0.266, "orbitals_of_the_edges_r2scan": {"valence": {"O 2p": 0.986, "Ga 4p": 0.005, "Ga 3d": 0.007}, "conduction": {"O 2s": 0.32, "O 2p": 0.01, "Ga 4s": 0.66, "Ga 4p": 0.009}}, "gap_eV": {"r²SCAN": 3.082, "HSE06": 4.231, "dielectric-dependent hybrid": 5.113, "that hybrid with spin–orbit coupling": 5.113}, "structure_before_relaxing_A": {"symbols": ["O", "O", "O", "O", "O", "O", "O", "O", "O", "O", "O", "O", "Ga", "Ga", "Ga", "Ga", "Ga", "Ga", "Ga", "Ga"], "cell": [[5.767, 0.0, 0.0], [-2.839253, 11.878384, 0.0], [0.0, 0.0, 3.047267]], "positions": [[0.165893, 1.959933, 0.0], [2.75563, 2.05496, 0.0], [0.07385, 5.891679, 0.0], [2.853898, 5.986706, 0.0], [0.172117, 9.823424, 0.0], [2.761854, 9.918451, 0.0], [4.273524, 0.047514, 1.523633], [1.591743, 3.884232, 1.523633], [4.18148, 3.979259, 1.523633], [-1.253733, 7.899126, 1.523633], [1.336004, 7.994153, 1.523633], [-1.345777, 11.830871, 1.523633], [2.990816, 4.038651, 0.0], [-0.063069, 7.839734, 0.0], [1.356558, 1.900541, 1.523633], [1.57119, 9.977843, 1.523633], [4.329232, 1.069055, 0.0], [-1.401485, 10.80933, 0.0], [0.018141, 4.870138, 1.523633], [2.909606, 7.008247, 1.523633]]}, "structure_after_relaxing_A": {"symbols": ["O", "O", "O", "O", "O", "O", "O", "O", "O", "O", "O", "O", "Ga", "Ga", "Ga", "Ga", "Ga", "Ga", "Ga", "Ga"], "cell": [[5.767, 0.0, 0.0], [-2.839253, 11.878384, 0.0], [0.0, 0.0, 3.046063]], "positions": [[0.15883, 1.956554, 0.0], [2.756393, 2.057553, 0.0], [0.065084, 5.900581, 0.0], [2.862664, 5.977803, 0.0], [0.171354, 9.820831, -0.0], [2.768918, 9.921831, -0.0], [4.28229, 0.038611, 1.523031], [1.590981, 3.881639, 1.523031], [4.188544, 3.982639, 1.523031], [-1.260797, 7.895746, 1.523031], [1.336767, 7.996745, 1.523031], [-1.354543, 11.839774, 1.523031], [2.987971, 4.047449, 0.0], [-0.060224, 7.830935, 0.0], [1.359402, 1.891743, 1.523031], [1.568345, 9.986641, 1.523031], [4.329321, 1.064589, 0.0], [-1.401574, 10.813795, -0.0], [0.018053, 4.874603, 1.523031], [2.909695, 7.003781, 1.523031]]}}], "superlattice": {"thicknesses_A": {"β-Al₀.₂₅Ga₁.₇₅O₃": 10.6, "β-Ga₂O₃": 10.7}, "atoms_held": [2, 5, 9, 12, 16, 19, 22, 25, 29, 32, 36, 39, 44, 47, 50, 53, 58, 61, 64, 67, 71, 74, 78, 81, 85, 88, 93, 96, 100, 103, 107, 110, 113, 116, 121, 124, 127, 130, 135, 138], "structure_before_relaxing_A": {"symbols": ["O", "O", "O", "O", "O", "O", "O", "O", "O", "O", "O", "O", "O", "O", "O", "O", "O", "O", "O", "O", "O", "O", "O", "O", "O", "O", "O", "O", "O", "O", "O", "O", "O", "O", "O", "O", "O", "O", "O", "O", "O", "O", "Al", "Al", "Al", "Al", "Ga", "Ga", "Ga", "Ga", "Ga", "Ga", "Ga", "Ga", "Ga", "Ga", "Ga", "Ga", "Ga", "Ga", "Ga", "Ga", "Ga", "Ga", "Ga", "Ga", "Ga", "Ga", "Ga", "Ga", "O", "O", "O", "O", "O", "O", "O", "O", "O", "O", "O", "O", "O", "O", "O", "O", "O", "O", "O", "O", "O", "O", "O", "O", "O", "O", "O", "O", "O", "O", "O", "O", "O", "O", "O", "O", "O", "O", "O", "O", "O", "O", "Ga", "Ga", "Ga", "Ga", "Ga", "Ga", "Ga", "Ga", "Ga", "Ga", "Ga", "Ga", "Ga", "Ga", "Ga", "Ga", "Ga", "Ga", "Ga", "Ga", "Ga", "Ga", "Ga", "Ga", "Ga", "Ga", "Ga", "Ga"], "cell": [[5.767, 0.0, 0.0], [-2.839253, 11.878384, 0.0], [0.0, 0.0, 21.218267]], "positions": [[0.166784, 1.995303, -0.0], [0.166784, 1.995303, 3.016299], [0.166784, 1.995303, 6.032598], [0.166784, 1.995303, 9.048897], [2.782406, 2.124598, 3.016299], [2.782406, 2.124598, 6.032598], [2.782406, 2.124598, 9.048897], [0.058936, 5.875988, -0.0], [0.058936, 5.875988, 3.016299], [0.058936, 5.875988, 6.032598], [0.058936, 5.875988, 9.048897], [2.857175, 5.906859, 3.016299], [2.857175, 5.906859, 6.032598], [2.857175, 5.906859, 9.048897], [0.169603, 9.812978, -0.0], [0.169603, 9.812978, 3.016299], [0.169603, 9.812978, 6.032598], [0.169603, 9.812978, 9.048897], [2.774917, 9.932423, 3.016299], [2.774917, 9.932423, 6.032598], [2.774917, 9.932423, 9.048897], [4.28436, 0.052919, 1.50815], [4.28436, 0.052919, 4.524449], [4.28436, 0.052919, 7.540748], [1.625298, 3.904271, 1.50815], [1.625298, 3.904271, 4.524449], [1.625298, 3.904271, 7.540748], [1.625298, 3.904271, 10.557047], [4.128363, 4.003677, 1.50815], [4.128363, 4.003677, 4.524449], [4.128363, 4.003677, 7.540748], [-1.277253, 7.870191, 1.50815], [-1.277253, 7.870191, 4.524449], [-1.277253, 7.870191, 7.540748], [-1.277253, 7.870191, 10.557047], [1.341458, 7.978352, 1.50815], [1.341458, 7.978352, 4.524449], [1.341458, 7.978352, 7.540748], [-1.340063, 11.867047, 1.50815], [-1.340063, 11.867047, 4.524449], [-1.340063, 11.867047, 7.540748], [-1.340063, 11.867047, 10.557047], [2.977145, 4.049066, -0.0], [2.977145, 4.049066, 3.016299], [2.977145, 4.049066, 6.032598], [2.977145, 4.049066, 9.048897], [-0.063787, 7.804585, 3.016299], [-0.063787, 7.804585, 6.032598], [-0.063787, 7.804585, 9.048897], [1.382886, 1.919927, 1.50815], [1.382886, 1.919927, 4.524449], [1.382886, 1.919927, 7.540748], [1.567356, 9.984094, 1.50815], [1.567356, 9.984094, 4.524449], [1.567356, 9.984094, 7.540748], [1.567356, 9.984094, 10.557047], [4.337154, 1.096054, -0.0], [4.337154, 1.096054, 3.016299], [4.337154, 1.096054, 6.032598], [4.337154, 1.096054, 9.048897], [-1.394794, 10.820959, 3.016299], [-1.394794, 10.820959, 6.032598], [-1.394794, 10.820959, 9.048897], [-0.001752, 4.830823, 1.50815], [-0.001752, 4.830823, 4.524449], [-0.001752, 4.830823, 7.540748], [2.90128, 6.953729, 1.50815], [2.90128, 6.953729, 4.524449], [2.90128, 6.953729, 7.540748], [2.90128, 6.953729, 10.557047], [0.15883, 1.956554, 12.080078], [0.15883, 1.956554, 15.126141], [0.15883, 1.956554, 18.172204], [2.756393, 2.057553, 12.080078], [2.756393, 2.057553, 15.126141], [2.756393, 2.057553, 18.172204], [2.756393, 2.057553, 0.0], [0.065084, 5.900581, 12.080078], [0.065084, 5.900581, 15.126141], [0.065084, 5.900581, 18.172204], [2.862664, 5.977803, 12.080078], [2.862664, 5.977803, 15.126141], [2.862664, 5.977803, 18.172204], [2.862664, 5.977803, 0.0], [0.171354, 9.820831, 12.080078], [0.171354, 9.820831, 15.126141], [0.171354, 9.820831, 18.172204], [2.768918, 9.921831, 12.080078], [2.768918, 9.921831, 15.126141], [2.768918, 9.921831, 18.172204], [2.768918, 9.921831, 0.0], [4.28229, 0.038611, 10.557046], [4.28229, 0.038611, 13.603109], [4.28229, 0.038611, 16.649172], [4.28229, 0.038611, 19.695235], [1.590981, 3.881639, 13.603109], [1.590981, 3.881639, 16.649172], [1.590981, 3.881639, 19.695235], [4.188544, 3.982639, 10.557046], [4.188544, 3.982639, 13.603109], [4.188544, 3.982639, 16.649172], [4.188544, 3.982639, 19.695235], [-1.260797, 7.895746, 13.603109], [-1.260797, 7.895746, 16.649172], [-1.260797, 7.895746, 19.695235], [1.336767, 7.996745, 10.557046], [1.336767, 7.996745, 13.603109], [1.336767, 7.996745, 16.649172], [1.336767, 7.996745, 19.695235], [-1.354543, 11.839774, 13.603109], [-1.354543, 11.839774, 16.649172], [-1.354543, 11.839774, 19.695235], [2.987971, 4.047449, 12.080078], [2.987971, 4.047449, 15.126141], [2.987971, 4.047449, 18.172204], [-0.060224, 7.830935, 12.080078], [-0.060224, 7.830935, 15.126141], [-0.060224, 7.830935, 18.172204], [-0.060224, 7.830935, 0.0], [1.359402, 1.891743, 10.557046], [1.359402, 1.891743, 13.603109], [1.359402, 1.891743, 16.649172], [1.359402, 1.891743, 19.695235], [1.568345, 9.986641, 13.603109], [1.568345, 9.986641, 16.649172], [1.568345, 9.986641, 19.695235], [4.329321, 1.064589, 12.080078], [4.329321, 1.064589, 15.126141], [4.329321, 1.064589, 18.172204], [-1.401574, 10.813795, 12.080078], [-1.401574, 10.813795, 15.126141], [-1.401574, 10.813795, 18.172204], [-1.401574, 10.813795, 0.0], [0.018053, 4.874603, 10.557046], [0.018053, 4.874603, 13.603109], [0.018053, 4.874603, 16.649172], [0.018053, 4.874603, 19.695235], [2.909695, 7.003781, 13.603109], [2.909695, 7.003781, 16.649172], [2.909695, 7.003781, 19.695235]]}, "structure_after_relaxing_A": {"symbols": ["O", "O", "O", "O", "O", "O", "O", "O", "O", "O", "O", "O", "O", "O", "O", "O", "O", "O", "O", "O", "O", "O", "O", "O", "O", "O", "O", "O", "O", "O", "O", "O", "O", "O", "O", "O", "O", "O", "O", "O", "O", "O", "Al", "Al", "Al", "Al", "Ga", "Ga", "Ga", "Ga", "Ga", "Ga", "Ga", "Ga", "Ga", "Ga", "Ga", "Ga", "Ga", "Ga", "Ga", "Ga", "Ga", "Ga", "Ga", "Ga", "Ga", "Ga", "Ga", "Ga", "O", "O", "O", "O", "O", "O", "O", "O", "O", "O", "O", "O", "O", "O", "O", "O", "O", "O", "O", "O", "O", "O", "O", "O", "O", "O", "O", "O", "O", "O", "O", "O", "O", "O", "O", "O", "O", "O", "O", "O", "O", "O", "Ga", "Ga", "Ga", "Ga", "Ga", "Ga", "Ga", "Ga", "Ga", "Ga", "Ga", "Ga", "Ga", "Ga", "Ga", "Ga", "Ga", "Ga", "Ga", "Ga", "Ga", "Ga", "Ga", "Ga", "Ga", "Ga", "Ga", "Ga"], "cell": [[5.767, 0.0, 0.0], [-2.839253, 11.878384, 0.0], [0.0, 0.0, 21.218267]], "positions": [[0.168068, 1.969473, -0.00902], [0.168432, 1.989092, 3.011675], [0.166784, 1.995303, 6.032598], [0.167454, 1.975876, 9.050295], [2.78238, 2.125002, 3.012311], [2.782406, 2.124598, 6.032598], [2.779818, 2.117359, 9.046769], [0.062389, 5.891984, -0.00229], [0.058888, 5.877054, 3.015191], [0.058936, 5.875988, 6.032598], [0.063714, 5.89095, 9.044635], [2.854611, 5.908801, 3.013123], [2.857175, 5.906859, 6.032598], [2.857604, 5.913853, 9.055368], [0.168762, 9.815052, -0.008992], [0.169113, 9.812126, 3.014924], [0.169603, 9.812978, 6.032598], [0.169822, 9.816316, 9.051254], [2.773193, 9.934741, 3.013441], [2.774917, 9.932423, 6.032598], [2.772877, 9.929792, 9.055117], [4.280968, 0.049895, 1.501418], [4.28436, 0.052919, 4.524449], [4.283785, 0.051726, 7.541356], [1.620585, 3.903621, 1.503506], [1.625298, 3.904271, 4.524449], [1.623464, 3.904416, 7.54014], [1.608229, 3.892425, 10.516889], [4.125105, 4.011863, 1.509947], [4.128363, 4.003677, 4.524449], [4.127358, 4.008162, 7.535], [-1.278171, 7.871821, 1.503579], [-1.277253, 7.870191, 4.524449], [-1.277929, 7.87309, 7.541259], [-1.269592, 7.881484, 10.563822], [1.341712, 7.982128, 1.503504], [1.341458, 7.978352, 4.524449], [1.342208, 7.981896, 7.541172], [-1.339318, 11.859335, 1.500747], [-1.340063, 11.867047, 4.524449], [-1.340178, 11.861633, 7.543653], [-1.345599, 11.853799, 10.569895], [2.970113, 4.048949, 0.010269], [2.976106, 4.049509, 3.018439], [2.977145, 4.049066, 6.032598], [2.969989, 4.04736, 9.032055], [-0.064868, 7.806947, 3.013796], [-0.063787, 7.804585, 6.032598], [-0.062903, 7.816224, 9.049165], [1.381768, 1.91173, 1.500315], [1.382886, 1.919927, 4.524449], [1.382736, 1.913143, 7.542873], [1.568423, 9.98465, 1.502161], [1.567356, 9.984094, 4.524449], [1.568172, 9.986027, 7.542065], [1.567723, 9.985005, 10.567239], [4.330832, 1.08749, -0.013006], [4.335978, 1.092272, 3.011803], [4.337154, 1.096054, 6.032598], [4.331834, 1.090067, 9.054582], [-1.394767, 10.82047, 3.014051], [-1.394794, 10.820959, 6.032598], [-1.397329, 10.818716, 9.054703], [-0.003786, 4.838358, 1.502704], [-0.001752, 4.830823, 4.524449], [-0.002787, 4.835006, 7.542425], [2.900363, 6.954778, 1.502672], [2.90128, 6.953729, 4.524449], [2.901003, 6.955567, 7.540974], [2.904886, 6.97694, 10.554856], [0.15851, 1.974773, 12.082146], [0.15883, 1.956554, 15.126141], [0.158356, 1.970569, 18.173462], [2.759968, 2.065072, 12.079982], [2.756393, 2.057553, 15.126141], [2.759637, 2.06541, 18.174435], [2.779693, 2.116859, -0.005123], [0.058707, 5.884995, 12.076247], [0.065084, 5.900581, 15.126141], [0.057705, 5.88634, 18.180093], [2.861129, 5.970569, 12.088119], [2.862664, 5.977803, 15.126141], [2.860068, 5.971806, 18.167139], [2.856342, 5.915796, -0.014417], [0.170413, 9.817158, 12.081746], [0.171354, 9.820831, 15.126141], [0.170493, 9.816531, 18.174033], [2.770499, 9.926871, 12.086136], [2.768918, 9.921831, 15.126141], [2.76912, 9.927301, 18.170163], [2.771565, 9.928822, -0.013618], [4.283767, 0.045594, 10.564969], [4.282687, 0.039362, 13.604038], [4.28229, 0.038611, 16.649172], [4.280748, 0.045011, 19.69267], [1.593243, 3.881406, 13.601862], [1.590981, 3.881639, 16.649172], [1.6047, 3.890905, 19.740705], [4.157706, 3.994656, 10.502253], [4.18871, 3.978309, 13.598443], [4.188544, 3.982639, 16.649172], [4.155774, 3.9965, 19.753762], [-1.259675, 7.89314, 13.603424], [-1.260797, 7.895746, 16.649172], [-1.268532, 7.881247, 19.693672], [1.339293, 7.987811, 10.563734], [1.336598, 7.994569, 13.602935], [1.336767, 7.996745, 16.649172], [1.338879, 7.987822, 19.693182], [-1.353646, 11.845036, 13.606175], [-1.354543, 11.839774, 16.649172], [-1.345737, 11.852013, 19.688715], [2.997385, 4.048194, 12.063129], [2.987971, 4.047449, 15.126141], [2.996628, 4.049142, 18.188005], [-0.061605, 7.818813, 12.079713], [-0.060224, 7.830935, 15.126141], [-0.062528, 7.820918, 18.175397], [-0.063812, 7.81744, -0.005827], [1.369637, 1.906221, 10.566456], [1.360889, 1.898773, 13.605204], [1.359402, 1.891743, 16.649172], [1.368613, 1.90571, 19.691747], [1.567516, 9.985191, 13.604643], [1.568345, 9.986641, 16.649172], [1.567377, 9.98486, 19.690078], [4.334117, 1.070246, 12.085671], [4.329321, 1.064589, 15.126141], [4.332986, 1.06764, 18.169778], [-1.398598, 10.816555, 12.086061], [-1.401574, 10.813795, 15.126141], [-1.398949, 10.814623, 18.172267], [-1.398318, 10.818763, -0.012321], [0.008119, 4.851823, 10.554719], [0.018704, 4.869834, 13.605225], [0.018053, 4.874603, 16.649172], [0.006982, 4.854546, 19.703838], [2.910226, 7.00238, 13.604207], [2.909695, 7.003781, 16.649172], [2.905003, 6.978305, 19.70251]]}}, "run_times": ["r²SCAN relaxation of a strained layer in the DFT code, 2 runs (20 atoms): 25 to 29 s each on 16 vCPUs (AMD EPYC).", "r²SCAN bands and permittivity of a strained layer in the DFT code, 2 runs (20 atoms): 98 to 105 s each on 16 vCPUs (AMD EPYC).", "r²SCAN, HSE06, dielectric-dependent hybrid and spin–orbit levels of a strained layer in the DFT code, 2 runs (20 atoms): 80 to 101 s each on 16 vCPUs (AMD EPYC).", "r²SCAN relaxation of the superlattice (140 atoms): 236 s on 16 vCPUs (Intel Xeon)."]}